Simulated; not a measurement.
{"formula": "BeCdGe2P4", "space_group": "I-4", "property": "band gap", "method": {"name": "HSE06, without phonons or spin–orbit coupling, but for the values that name the coupling", "program": "dft", "known_error": "In our tests on 150 semiconductors to which it gave 1 to 4 eV, HSE06 missed the measured gap by 0.3 eV on average, and was up to about 1 eV too narrow in ionic ones."}, "notes": ["Coordinates of k are in the reciprocal axes of the conventional cell."], "structure": {"cell": {"a": 5.444, "c": 10.735}, "sites": [["Be", "2a", 0, 0, 0], ["Cd", "2c", 0, 0.5, 0.25], ["Ge", "2b", 0, 0, 0.5], ["Ge", "2d", 0, 0.5, 0.75], ["P", "8g", 0.2247, 0.2538, 0.8854]], "relaxed_in": "r²SCAN", "starting_structure": "a calculated one from the Open Quantum Materials Database"}, "values": {"band_gap_eV": 1.72, "gap_type": "indirect", "valence_top_at": "Γ", "conduction_bottom_at": "zone-boundary point k = (0.5, 0.5, 0)", "least_direct_gap_eV": 2.01, "least_direct_gap_at": "Γ", "band_gap_with_spin_orbit_eV": 1.69}, "ground_state": {"method": "r²SCAN", "program": "dft", "energy_above_hull_meV_per_atom": 44, "band_gap_eV": 1.25, "magnetic_order": "none"}, "notes_on_the_results": {"notes": ["The gap with spin–orbit coupling is HSE06's, less the 0.03 eV that the coupling takes from the gap in r²SCAN on this structure."]}, "run_times": {"this_property": ["HSE06 single point with band energies (8 atoms, 5×5×5 k-mesh, bands at 4 k-points): 32 s on 16 vCPUs (AMD EPYC).", "r²SCAN+SOC single point with band energies (8 atoms, 75 k-points, with a search for the band edges over many further k-points): 19 s on 16 vCPUs (AMD EPYC).", "Together these used 14 vCPU-minutes.", "Of these, the runs added for a study of the band edges with spin–orbit coupling (methods run: r²SCAN+SOC) used 5.1 vCPU-minutes.", "A calculation may also rest on runs that weren't added for it."]}}